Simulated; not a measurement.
{"series": "Films of Mg3In (space group Pm-3m) with diffuse faces", "what_changes": "the face and the current's direction", "about": "These values are gathered from the members' own records, and the series may have further members that aren't given here. A pair of members is compared in the methods that have both. The methods disagree on it if two put it in opposite orders, each by more than any stated margin, and it's otherwise too close to tell if one is within that margin. Signs are counted likewise. A percentage is null where the mean size is within the margin. Agreement between methods doesn't show that they're right.", "quantities": [{"quantity": "the resistivity at 10 nm and 295 K, in µΩ cm", "methods_and_checks": ["Plane-wave PAW DFT, on perfect crystals, each at its functional's own 0 K lattice. Each film or square line is a flawless single crystal at 295 K, with the bulk's bands, and with walls that are assumed to scatter every electron diffusely. Grain boundaries, liners, surface states and confinement are left out, so the narrowest widths only show that model's limit. It's solved in the relaxation-time approximation, in which each state takes the transport time of the nearest patch of the Fermi surface in the bulk's full Boltzmann solution for scattering by phonons. A mean is over 192 evenly spread orientations, as for long grains in series. This model passed its lab check on elemental metals' films. With diffuse faces the main method differed from 16 measured rises in resistivity of thin single-crystal films, of 6 elemental metals and nearly all from one laboratory, by 39% on average (12 too low), where our limit for passing is 50%, and gave about half of the one magnet's. It differed from 12 less certain values by a factor of 1.5 on average. An earlier study of this model missed a stricter limit on more films. Lines are unchecked. No compound has a firm check. The indices count a conventional cell whose a, b and c are 4.46, 4.46 and 4.46 Å."], "members": [{"member": "(001), with the current along [100]", "r²SCAN": 10.3, "PBEsol": 9.73, "RPBE": 10.2, "r²SCAN with spin–orbit coupling": 10.6}, {"member": "(001), with the current at right angles to [100]", "r²SCAN": 10.3, "PBEsol": 9.73, "RPBE": 10.2, "r²SCAN with spin–orbit coupling": 10.6}, {"member": "(110), with the current along [001]", "r²SCAN": 10.7, "PBEsol": 10.2, "RPBE": 10.7, "r²SCAN with spin–orbit coupling": 11.1}, {"member": "(110), with the current at right angles to [001]", "r²SCAN": 11.0, "PBEsol": 10.4, "RPBE": 10.9, "r²SCAN with spin–orbit coupling": 11.3}, {"member": "(111), with the current along [10-1]", "r²SCAN": 10.4, "PBEsol": 9.88, "RPBE": 10.3, "r²SCAN with spin–orbit coupling": 10.8}, {"member": "(111), with the current at right angles to [10-1]", "r²SCAN": 10.4, "PBEsol": 9.88, "RPBE": 10.3, "r²SCAN with spin–orbit coupling": 10.8}], "agreement": {"margin": 0.1, "all methods": {"on_each_member's_sign": {"agree": 6, "disagree": 0}, "on_each_pair's_order": {"agree": 9, "disagree": 0, "too_close_to_tell": 6}}, "PBEsol against r²SCAN": {"on_each_member's_sign": {"agree": 6, "disagree": 0}, "on_each_pair's_order": {"agree": 9, "disagree": 0, "too_close_to_tell": 6}, "mean_difference": -0.547, "mean_absolute_difference_as_percent_of_the_mean_size": 5.2, "mean_absolute_difference_in_changes_between_members_as_percent_of_their_mean_size": 14.9}, "RPBE against r²SCAN": {"on_each_member's_sign": {"agree": 6, "disagree": 0}, "on_each_pair's_order": {"agree": 9, "disagree": 0, "too_close_to_tell": 6}, "mean_difference": -0.0833, "mean_absolute_difference_as_percent_of_the_mean_size": 0.8, "mean_absolute_difference_in_changes_between_members_as_percent_of_their_mean_size": 10.6}, "r²SCAN with spin–orbit coupling against r²SCAN": {"on_each_member's_sign": {"agree": 6, "disagree": 0}, "on_each_pair's_order": {"agree": 9, "disagree": 0, "too_close_to_tell": 6}, "mean_difference": 0.35, "mean_absolute_difference_as_percent_of_the_mean_size": 3.3, "mean_absolute_difference_in_changes_between_members_as_percent_of_their_mean_size": 19.1}}}]}